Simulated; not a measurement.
{"title": "A matched pair for the selective deposition of Ru: Ru(tmm)(CO)₃, with Si(nPr)Cl₃ as the inhibitor, on TiN(100) and on SiO₂", "precursor": "Ru(tmm)(CO)₃ [tricarbonyl(trimethylenemethane)ruthenium]", "inhibitor": "Si(nPr)Cl₃ [trichloro(propyl)silane]", "co-reactant": "H₂ [hydrogen]", "series": ["Selective deposition: each precursor, after Si(nPr)Cl₃ [trichloro(propyl)silane], on two surfaces. The first is bare TiN(100), and the second is amorphous SiO₂ with 4.1 OH per nm²", "Selective deposition: Ru(tmm)(CO)₃ [tricarbonyl(trimethylenemethane)ruthenium], after each inhibitor, on two surfaces. The first is bare TiN(100), and the second is amorphous SiO₂ with 4.1 OH per nm²"], "method": "Plane-wave PAW DFT, on periodic slabs. Learned potentials quenched any glass and proposed the poses and paths, and r²SCAN+rVV10 refined the lowest, so it gives the structures, bond lengths and charges. The other functionals' energies are single points on those structures, with hybrids only where the slab has a gap. A lower pose or path may exist, and only a few sorts of first reaction were searched. On a layer those were up to three sorts at what is left of the surface, and one attack on the inhibitor.", "known_errors": "Such calculations failed our test of whether they predict a measured selectivity. A kinetic rule, which we fixed beforehand, turned their energies into a call of growth on one surface, on the other, or with no selectivity. It was right for 22 of 50 published cases (44%), where always saying “no selectivity” is right for 25. Of the 25 selective cases it got 6 and had 3 backwards, and it called 9 of the other 25 selective. Where all the functionals agreed it was right for 19 of 38. On 24 further cases it got 11, as does that same guess. This tests the slabs, the energies and that rule together, and says nothing of any one energy's accuracy. The simpler comparisons of rates that are given here weren't tested themselves, and neither they nor the methods' agreement should be read as a forecast of whether or where a film grows. Each surface is one small, ideal patch, which is taken to stay as it is. A rate is that of the most reactive site that was found, however scarce, so a face with few such sites can seem as reactive as one with many. Steps, grain boundaries, dirt, later reactions, the precursor's decomposition in the gas and the growth of nuclei are left out, so a ratio of first steps' rates isn't a film's selectivity. This method's transition states missed our check against measurements: r²SCAN+rVV10 put 18 of 19, mostly of small molecules on silicon and metals, lower against the gas than experiments do, and was off by 0.38 eV on average (76% of their mean size, or 3.7 decades in a rate at 250 °C), and rev-vdW-DF2 by 0.30 eV (59%). A second check judged r²SCAN+rVV10's mean errors by pass marks that we fixed beforehand. Its measurements are mostly of small molecules, and its desorptions mostly of weakly bound ones, near 200 K. The 55 free-energy barriers to desorption from metals were 22% off, mostly too high, which passes, but is no better than guessing one value for all (rev-vdW-DF2 was 30% off, mostly too low, and misses). Without Au and Ag r²SCAN+rVV10's error is 32%, which would miss. The 31 on bare oxides and graphite were 18% off, which passes (rev-vdW-DF2 was 29% off, and misses). The 20 prefactors of desorption were 1.5 decades off, mostly too high, which only just passes, but is no better than guessing one value for all. The 16 free-energy barriers to a first reaction on metals were 26% off, mostly too low, which misses (rev-vdW-DF2 was 26% off, mostly too low, and misses). The 14 free-energy barriers to a layer's decomposition on metals were 51% off, mostly too high, which misses, and is no better than guessing one value for all (rev-vdW-DF2 was 50% off, and misses). The worst was four times too high, in a perfect layer that left its fragments no free site, and 3 more layers gave no value. The 10 chances that a precursor reacts at a collision were 4.2 decades off, too high in 8, which misses, and is no better than guessing one value for all (rev-vdW-DF2 was 4.0 decades off, too high in 8, and misses). About half of those references are our estimates from the dose that saturates a face, whereas the calculation is for its best site. The 12 chances that H₂ or CH₄ reacts at a collision with a metal were 1.6 decades off, too high in 12, which passes (rev-vdW-DF2 was 1.0 decades off, too high in 10, and passes). The 43 full layers' densities were 27% off, which misses. On metals the outcome was right for 42 of 43 molecules that react on heating, and 18 of 27 that leave whole, which misses. Another 5 of its slowest cases hadn't ended. No rate was checked for a precursor of Mo, Ru or Hf, on a native oxide, or for any precursor on a layer. The SiO₂ slab isn't in its lowest form. The values here count from the slab as it was prepared, unless they say otherwise.", "definitions": "Energies are electronic ones, in eV, with no zero-point term. A binding energy, a top and a reaction energy count from the surface and the molecule apart, and are negative where they lie lower. A reaction's top is its highest saddle, or what stands in for one, and its products may lie higher still. Its barrier is that top above the whole molecule's bound state, as it's given. No barrier was searched between that state and the gas or a path's start, so the desorption barrier is taken as the binding's size. A reaction's values are those of the site where its path was followed, and its product may lie lower at another. A table of the fastest reaction's rates takes each method's own fastest at each temperature. But on a layer each reaction's way in from the gas was followed too, and gives the top where it's the harder step. A layer's loss counts from the intact layer, with any co-reactant apart. It's that of one of the better-held molecules, so a weaker one may go sooner, and the last ones later. A method that has no value for it is given r²SCAN+rVV10's in the fates. Those and the uptakes are a freshly dosed layer's, before any co-reactant. A star marks what is bound to the surface, and ·H a molecule or ligand that has taken up a hydrogen.", "rates": {"about": "Rates are by transition-state theory, from each named method's energies on r²SCAN+rVV10's structures, with a value for each temperature. The spread is the range of the methods' logarithms. rev-vdW-DF2 and optB88-vdW are close kin, so their agreement shows little. Gases are ideal, with their translation, rigid rotation, symmetry number and spin. Calculated vibrations are r²SCAN+rVV10's harmonic ones, of the whole molecule and of the surface's light atoms that it engages. A small imaginary one counts as real, and any under 50 cm⁻¹ is raised to that. Estimated vibrations come from a rule of ours, which turns a gas's rigid motions into soft vibrations and is fitted to calculated ones, so their prefactors are only typical ones. On 919 calculated states, most of them outside that fit, it misses the free energy's thermal part by 12% on average (about 13-fold in a rate at 280 °C), and by far more with bulky ligands, so it's shifted to match a like calculated state where there is one. For a bulky precursor that is bonded or reacting on an insulator's layer, that shift instead comes from fits of ours to how tightly its structure is held, made on about 4,000 calculated states. With each face left out in turn, they miss those states' thermal part by 5% on average (about threefold in a rate at 250 °C). They're less sure in the most crowded states, and at a top that is no saddle. On a conductor's layer the same fits are used, and are less sure, since they were made on insulators. They're corrected there by half of their mean miss on the clean face, for that precursor or else for others. Every site is taken to cover 0.2 nm², to match the calculated one, to ignore its neighbours and to trap each molecule that strikes it while it's empty. Desorption follows from that by detailed balance. “At once” marks a constant over kT/h, about 10¹³ s⁻¹, where this theory fails and no spread is given. A reaction's rate is how fast an unreacted site is converted for good, if that were its only reaction. A product can fall back until its by-product leaves, or until a further step uses it up, which is assumed to take a second. Only the time that a site spends unreacted is counted, so a rate can exceed that step's. A layer's group that leaves as a molecule counts as lost only once it's in the gas. The rate includes the wait for a molecule, so it can't exceed the collisions, and methods that all reach that limit may still differ on the barrier. Tunnelling, other conformers and a weakly bound molecule's free gliding are left out, so the spread isn't the whole error. These are single steps on an ideal face, and not rates of growth.", "celsius": [150, 250, 350], "pressures_Pa": {"precursor": 10, "inhibitor": 100, "co-reactant": 100}}, "surfaces": {"TiN(100)": {"is": "bare TiN(100)", "work_function_eV": {"r²SCAN+rVV10": 2.79}}, "SiO₂": {"is": "amorphous SiO₂ with 4.1 OH per nm²", "note": "This is one patch of 1.5 nm² of one glass, whose sites differ from each other and from other patches'. It has strained small rings, and hollows about 5 Å deep.", "its_form_here": "These are the values of another form of the surface, 0.02 eV below the prepared one in r²SCAN+rVV10, to which it relaxed once a molecule was taken off.", "slab's_band_edges_from_the_vacuum_eV": {"r²SCAN+rVV10": {"highest_filled": -7.92, "lowest_empty": -1.73}, "HSE06-D3(BJ)": {"highest_filled": -8.86, "lowest_empty": -1.55}}}}, "precursor_on_the_clean_surfaces": {"TiN(100)": {"cell": "1.16 nm², 104 atoms before the gas, 3×3 k-points and 540 eV", "whole_molecule": {"held_by": "2 bonds between its C and the face's Ti and 3 bonds between its O and the face's Ti", "shortest_distances_Å": {"its C to the face's Ti": 2.13, "its O to the face's Ti": 2.13}, "its_most_stretched_bond": "C–O, by 8%", "bader_charge_of_the_bound_molecule_e": -1.15, "binding_energy_eV": {"r²SCAN+rVV10": -1.53, "rev-vdW-DF2": -1.04, "optB88-vdW": -1.26, "spread": "0.49 eV (32%)"}, "vibrations": "calculated", "desorption": {"log10_prefactor_per_second_at_250_C": 19.3, "log10_rate_constant_per_second": {"r²SCAN+rVV10": [1.7, 5.1, 7.4], "rev-vdW-DF2": [7.6, 9.9, 11.4], "optB88-vdW": [5.0, 7.8, 9.6], "spread": [5.9, 4.8, 4.0]}}}, "fastest_reaction_by_r²SCAN+rVV10_at_250_C": {"equation": "Ru(tmm)(CO)₃ → Ru(tmm)(CO)₂* + CO*", "doubts": ["Some of these results are doubtful; see the notes after them."], "sort": "scission of its Ru–CO bond", "lengths_at_its_top_Å": {"Ru–C, parting": 2.74}, "bader_charge_of_the_gas's_atoms_at_its_end_e": -1.15, "reaction_energy_eV": {"r²SCAN+rVV10": -1.75, "rev-vdW-DF2": -1.32, "optB88-vdW": -1.57, "spread": "0.43 eV (25%)"}, "vibrations": "calculated", "log10_prefactor_per_second_at_250_C": 13.1, "notes_on_the_results": {"doubts": ["By r²SCAN+rVV10 at 250 °C its product mostly falls back, so its rate rests on the assumed further step, and would be higher if that is quicker, as when its parts move apart on the metal or one of them desorbs.", "Its reaction energy is that of a lower form of the product, to which no way was calculated."]}}, "other_reactions": [{"equation": "Ru(tmm)(CO)₃ → RuC₇H₆O₃*, with new covalent bonds", "r²SCAN+rVV10": {"reaction_energy_eV": -1.32}, "notes_on_the_results": {"doubts": ["At 250 °C its product mostly falls back."]}}, {"equation": "Ru(tmm)(CO)₃ → C₇H₅O₃Ru* + H*, by C–H scission, with the H going to the face's N", "r²SCAN+rVV10": {"reaction_energy_eV": 0.11}, "notes_on_the_results": {"doubts": ["At 250 °C its product mostly falls back."]}}]}, "SiO₂": {"whole_molecule": {"held_by": "1 hydrogen bond between its O and the face's H", "shortest_distances_Å": {"its O to the face's H": 2.04}, "bader_charge_of_the_bound_molecule_e": 0.04, "binding_energy_eV": {"r²SCAN+rVV10": -0.86, "rev-vdW-DF2": -0.73, "optB88-vdW": -1.06, "HSE06-D3(BJ)": -0.93, "ωB97M-V": -0.89, "spread": "0.33 eV (38%)"}, "vibrations": "calculated", "desorption": {"log10_prefactor_per_second_at_250_C": 17.6, "log10_rate_constant_per_second": {"r²SCAN+rVV10": [8.8, 10.5, 11.6], "rev-vdW-DF2": [10.3, 11.7, 12.7], "optB88-vdW": [6.3, 8.5, 9.9], "HSE06-D3(BJ)": [7.9, 9.8, 11.0], "ωB97M-V": [8.4, 11.4]}}}, "fastest_reaction_by_r²SCAN+rVV10_at_250_C": {"equation": "O–H* + Ru(tmm)(CO)₃ → O–Ru(CO)₃(tmm·H)*", "doubts": ["Some of these results are doubtful; see the notes after them."], "sort": "addition of the face's O–H to its tmm ligand and its Ru", "lengths_at_its_top_Å": {"O–H, parting": 1.51, "H–C, forming": 1.3, "Ru–O, forming": 3.41}, "bader_charge_of_the_gas's_atoms_at_its_end_e": 0.73, "reaction_energy_eV": {"r²SCAN+rVV10": -1.23, "rev-vdW-DF2": -1.05, "optB88-vdW": -1.39, "HSE06-D3(BJ)": -1.19, "ωB97M-V": -1.33, "spread": "0.34 eV (28%)"}, "vibrations": "calculated", "log10_prefactor_per_second_at_250_C": 12.0, "notes_on_the_results": {"doubts": ["By r²SCAN+rVV10 at 250 °C its product mostly falls back, so its rate rests on the assumed further step, and would be higher if that is quicker.", "Its reaction energy is that of a lower form of the product, to which no way was calculated."]}}, "other_reactions": [{"equation": "Ru(tmm)(CO)₃ → Ru(tmm)(CO)₂* + CO", "doubts": ["Some of these results are doubtful; see the notes after them."], "r²SCAN+rVV10": {"reaction_energy_with_the_by_product_in_the_gas_eV": 0.93}, "notes_on_the_results": {"doubts": ["Its saddle is very loose, or another motion's."]}}]}}, "inhibitor_on_the_clean_surfaces": {"TiN(100)": {"cell": "1.16 nm², 104 atoms before the gas, 3×3 k-points and 510 eV", "whole_molecule": {"held_by": "1 bond between its Si and the face's N and 3 bonds between its Cl and the face's Ti", "shortest_distances_Å": {"its Si to the face's N": 1.72, "its Cl to the face's Ti": 2.5}, "its_most_stretched_bond": "Si–Cl, by 17%", "bader_charge_of_the_bound_molecule_e": -0.04, "binding_energy_eV": {"r²SCAN+rVV10": -1.91, "rev-vdW-DF2": -1.63, "optB88-vdW": -1.82, "spread": "0.28 eV (15%)"}, "vibrations": "calculated", "desorption": {"log10_prefactor_per_second_at_250_C": 18.7, "log10_rate_constant_per_second": {"r²SCAN+rVV10": [-2.8, 1.3, 4.1], "rev-vdW-DF2": [0.6, 4.1, 6.4], "optB88-vdW": [-1.7, 2.2, 4.9], "spread": [3.4, 2.8, 2.3]}}}, "fastest_reaction_by_r²SCAN+rVV10_at_250_C": {"equation": "Si(nPr)Cl₃ → Si(nPr)Cl₂* + Cl*", "doubts": ["Some of these results are doubtful; see the notes after them."], "sort": "scission of its Si–Cl bond", "lengths_at_its_top_Å": {"Si–Cl, parting": 3.44}, "bader_charge_of_the_gas's_atoms_at_its_end_e": -0.01, "reaction_energy_eV": {"r²SCAN+rVV10": -2.1, "rev-vdW-DF2": -1.76, "optB88-vdW": -1.99, "spread": "0.34 eV (16%)"}, "vibrations": "calculated", "log10_prefactor_per_second_at_250_C": 13.0, "notes_on_the_results": {"doubts": ["By r²SCAN+rVV10 at 250 °C its product mostly falls back, so its rate rests on the assumed further step, and would be higher if that is quicker."]}}, "other_reactions": [{"equation": "Si(nPr)Cl₃ → SiC₃H₇Cl₂* + Cl*", "r²SCAN+rVV10": {"reaction_energy_eV": -2.6}}]}, "SiO₂": {"whole_molecule": {"held_by": "2 hydrogen bonds between its Cl and the face's H", "shortest_distances_Å": {"its Cl to the face's H": 2.34}, "bader_charge_of_the_bound_molecule_e": 0.04, "binding_energy_eV": {"r²SCAN+rVV10": -0.82, "rev-vdW-DF2": -0.78, "optB88-vdW": -1.09, "HSE06-D3(BJ)": -0.99, "ωB97M-V": -0.88, "spread": "0.31 eV (38%)"}, "vibrations": "calculated", "desorption": {"log10_prefactor_per_second_at_250_C": 17.7, "log10_rate_constant_per_second": {"r²SCAN+rVV10": [9.2, 10.8, 11.9], "rev-vdW-DF2": [9.7, 11.2, 12.2], "optB88-vdW": [6.0, 9.7], "HSE06-D3(BJ)": [7.2, 9.3, 10.6], "ωB97M-V": [8.5, 10.3, 11.4]}}}, "fastest_reaction_by_r²SCAN+rVV10_at_250_C": {"equation": "O–H* + Si(nPr)Cl₃ → O–Si(nPr)Cl₂* + HCl", "sort": "exchange of its Cl with the face's O–H", "lengths_at_its_top_Å": {"O–H, parting": 0.97, "Si–Cl, parting": 2.23, "H–Cl, forming": 2.19, "Si–O, forming": 1.95}, "reaction_energy_with_the_by_product_in_the_gas_eV": {"r²SCAN+rVV10": -0.51, "rev-vdW-DF2": -0.44, "optB88-vdW": -0.62, "HSE06-D3(BJ)": -0.58, "ωB97M-V": -0.56, "spread": "0.18 eV (35%)"}, "the_same_with_the_product_settled_to_a_lower_form_which_the_rates_do_not_use_eV": {"r²SCAN+rVV10": -0.67, "rev-vdW-DF2": -0.6, "optB88-vdW": -0.78, "HSE06-D3(BJ)": -0.76, "ωB97M-V": -0.71, "spread": "0.18 eV (27%)"}, "desorption_barrier_of_the_by_product_eV": {"r²SCAN+rVV10": 0.48, "rev-vdW-DF2": 0.46, "optB88-vdW": 0.54, "HSE06-D3(BJ)": 0.49, "ωB97M-V": 0.43, "spread": "0.11 eV (23%)"}, "vibrations": "calculated", "log10_prefactor_per_second_at_250_C": 11.4}}}, "inhibitor_layers": {"TiN(100)": {"form": "a layer of SiC₃H₇Cl₂ and Cl from Si(nPr)Cl₃, held by Si–Ti and Cl–Ti bonds (Si(nPr)Cl₃ → SiC₃H₇Cl₂* + Cl*)", "doubts": ["Some of these results are doubtful; see the notes after them."], "molecules_in_the_cell": 3, "molecules_per_nm2": 1.7, "height_Å": 5.8, "bonds_to_the_face_of_its_largest_fragment": {"Si–Ti": {"for_each_molecule": 1.0, "mean_Å": 2.62}, "Cl–Ti": {"for_each_molecule": 2.0, "mean_Å": 2.66}}, "share_of_the_face_hidden_from_above": 0.79, "widest_opening_from_above_Å": 3.3, "widest_opening_with_one_missing_Å": 5.7, "energy_of_adding_the_first_eV": {"r²SCAN+rVV10": -2.56, "rev-vdW-DF2": -2.19, "optB88-vdW": -2.46, "spread": "0.37 eV (14%)"}, "loss_by_H₂": {"equation": "C₃H₇Cl₂Si* + H₂ → C₃H₈Cl₂Si + H*", "doubts": ["Some of these results are doubtful; see the notes after them."], "note": "In r²SCAN+rVV10 its top is crossed far faster than this, and the rate is set by the escape of what leaves.", "reaction_energy_with_the_by_product_adsorbed_eV": {"r²SCAN+rVV10": 0.46, "rev-vdW-DF2": 0.63, "optB88-vdW": 0.58, "spread": "0.17 eV (37%)"}, "reaction_energy_with_the_by_product_in_the_gas_eV": {"r²SCAN+rVV10": 1.97, "rev-vdW-DF2": 1.98, "optB88-vdW": 2.15, "spread": "0.18 eV (9%)"}, "vibrations": "calculated", "log10_rate_per_molecule_per_second": {"r²SCAN+rVV10": [-14.2, -9.8, -6.9], "rev-vdW-DF2": [-14.3, -9.9, -6.9], "optB88-vdW": [-16.2, -11.5, -8.3], "spread": [2.0, 1.7, 1.4]}, "notes_on_the_results": {"doubts": ["The layer is crowded, in that its weakest molecule gains 0.3 eV less than a lone one in r²SCAN+rVV10. Any one molecule's loss can relieve that, so a fast loss may only thin the layer."]}}, "notes_on_the_results": {"doubts": ["The program warned of the cell with 1 molecule (density in vacuum).", "The program warned of the cell with 2 molecules (density in vacuum).", "The program warned of the cell with 3 molecules (density in vacuum).", "The program warned of the cell with 4 molecules (density in vacuum).", "The program warned of the layer with a hole (density in vacuum)."]}}, "SiO₂": {"form": "a layer of SiC₃H₇Cl₂ from Si(nPr)Cl₃, held by Si–O bonds, in place of some of the face's H (Si(nPr)Cl₃ + H* → SiC₃H₇Cl₂* + HCl)", "molecules_in_the_cell": 4, "molecules_per_nm2": 2.8, "height_Å": 4.1, "bonds_to_the_face": {"Si–O": {"for_each_molecule": 1.0, "mean_Å": 1.63}}, "share_of_the_face_hidden_from_above": 0.9, "widest_opening_from_above_Å": 2.2, "widest_opening_with_one_missing_Å": 4.4, "face's_protons_left_in_the_cell": {"O–H": 2}, "energy_of_adding_the_first_eV": {"r²SCAN+rVV10": -0.7, "rev-vdW-DF2": -0.65, "optB88-vdW": -0.85, "HSE06-D3(BJ)": -0.8, "ωB97M-V": -0.76, "spread": "0.20 eV (29%)"}, "notes_on_the_results": {"doubts": ["By r²SCAN+rVV10 this form wouldn't be taken up in 100 s at 100 Pa and then stay for a second, between 100 and 300 °C, so the layer may not form."]}}}, "precursor_on_a_full_layer": {"TiN(100)": {"note": "These take the layer as given, though r²SCAN+rVV10 doesn't show it to stay at 150 °C.", "cell": "1.78 nm², with 202 atoms in the slab and its layer, 2×2 k-points and a cutoff of 540 eV", "not_searched": ["No attack on the inhibitor was searched, since none of the usual sorts suits it and this precursor.", "The clean face's reaction Ru(tmm)(CO)₃ → C₇H₅O₃Ru* + H*, by C–H scission, with the H going to the face's N wasn't searched here.", "The clean face's reaction Ru(tmm)(CO)₃ → RuC₇H₆O₃*, with new covalent bonds wasn't searched here."], "whole_molecule": {"held_by": "bonding of its O to the face's Ti", "shortest_distances_Å": {"its O to the face's Ti": 2.33}, "height_of_its_Ru_above_the_undisturbed_layer's_highest_heavy_atom_Å": -0.2, "bader_charge_of_the_bound_molecule_e": -0.04, "binding_energy_eV": {"r²SCAN+rVV10": -1.15, "rev-vdW-DF2": -0.89, "optB88-vdW": -1.19, "spread": "0.30 eV (26%)"}, "vibrations": "estimated", "desorption": {"log10_prefactor_per_second_at_250_C": 17.9, "log10_rate_constant_per_second": {"r²SCAN+rVV10": [5.1, 7.6, 9.2], "rev-vdW-DF2": [8.1, 10.0, 11.3], "optB88-vdW": [4.5, 7.1, 8.8], "spread": [3.6, 2.9, 2.5]}}}}, "SiO₂": "It wasn't calculated, since this layer isn't shown to stay at any of these temperatures, by any of the methods."}, "precursor_on_a_layer_with_one_molecule_missing": {"TiN(100)": {"note": "These take the layer as given, though r²SCAN+rVV10 doesn't show it to stay at 150 °C.", "cell": "1.78 nm², with 188 atoms in the slab and its layer, 2×2 k-points and a cutoff of 540 eV", "not_searched": ["No attack on the inhibitor was searched, since none of the usual sorts suits it and this precursor.", "The clean face's reaction Ru(tmm)(CO)₃ → C₇H₅O₃Ru* + H*, by C–H scission, with the H going to the face's N wasn't searched here.", "The clean face's reaction Ru(tmm)(CO)₃ → RuC₇H₆O₃*, with new covalent bonds wasn't searched here."], "whole_molecule": {"held_by": "bonding of its O to the face's Ti", "shortest_distances_Å": {"its O to the face's Ti": 2.44}, "height_of_its_Ru_above_the_undisturbed_layer's_highest_heavy_atom_Å": -1.8, "bader_charge_of_the_bound_molecule_e": -0.07, "binding_energy_eV": {"r²SCAN+rVV10": -1.28, "rev-vdW-DF2": -0.99, "optB88-vdW": -1.31, "spread": "0.32 eV (25%)"}, "vibrations": "estimated", "desorption": {"log10_prefactor_per_second_at_250_C": 17.8, "log10_rate_constant_per_second": {"r²SCAN+rVV10": [3.5, 6.2, 8.1], "rev-vdW-DF2": [6.9, 9.0, 10.4], "optB88-vdW": [3.1, 5.9, 7.8], "spread": [3.8, 3.1, 2.6]}}}}, "SiO₂": "It wasn't calculated, since this layer isn't shown to stay at any of these temperatures, by any of the methods."}, "comparison": {"about": "These are calculated steps on ideal slabs, and no forecast of whether or where a film grows, even where the methods agree. A rule that we built on such steps called 22 of 50 published cases of selective deposition rightly (44%), where always saying “no selectivity” gets 25. What follows comes from the same states as the rates above. The precursor's uptake is how often an empty site gains it for at least a second. Where the bound molecule stays that long, every collision is assumed to count, less any that a calculated saddle before that state turns back. Otherwise it's the collisions times the chance of its likeliest reaction that leaves its central atom there. It has a range where a product can fall back or carry that atom off, or where the whole molecule, if it ignored its neighbours, would fill most sites but leaves within a second, as the further step that uses that state up takes a second or no time. Where r²SCAN+rVV10 has a by-product leave within that second, its calculated exit is the further step, and gives no range. By our own criterion the inhibitor stays where a lone molecule takes the layer's form within 100 s at 100 Pa, and then can't return to the gas within a second. A form that loses an H to a metal, or an acidic one to a bare metallic nitride's N or a metal's adsorbed O (whose hop to the metal is assumed), stays instead unless it's over 0.2 eV uphill in free energy, with that H adsorbed or gone as H₂ at 0.1 Pa, and always where we lack the H's energy. The layer is then taken to be complete, unless heat removes one of its molecules, or takes one over the top of a scission on a metal (other than a β hydrogen's), within a second, which may only thin it, and the precursor then has no rate. Nor has it where a form that wouldn't last crosses such a top, or loses one of two fragments other than H, sooner than it returns to the gas. Otherwise, where no form stays the surface is taken to be clean, though a few molecules may still break there, and where only another form does, whose layer wasn't calculated, the precursor has no rate. A layer is full by our own cut-off on what a further molecule gains, and a missing molecule's site is as it was before the inhibitor came. Further bonds, cross-links and reactions of a molecule's leftover ligands are left out, and only a few sorts of loss were searched. A form that has given off a by-product is assumed not to return, though on a hydroxylated oxide it might, by taking a neighbouring OH's proton.", "the_inhibitor's_fate": {"TiN(100)": {"note": "These leave out its decomposition, which has no calculated rate.", "r²SCAN+rVV10": ["stays in another form", "stays unless it decomposes", "stays unless it decomposes"], "rev-vdW-DF2": ["stays unless it decomposes", "stays unless it decomposes", "stays unless it decomposes"], "optB88-vdW": ["stays unless it decomposes", "stays unless it decomposes", "stays unless it decomposes"]}, "SiO₂": {"r²SCAN+rVV10": ["reacts too slowly to stay", "reacts too slowly to stay", "reacts too slowly to stay"], "rev-vdW-DF2": ["reacts too slowly to stay", "reacts too slowly to stay", "reacts too slowly to stay"], "optB88-vdW": ["reacts too slowly to stay", "reacts too slowly to stay", "reacts too slowly to stay"], "HSE06-D3(BJ)": ["reacts too slowly to stay", "reacts too slowly to stay", "reacts too slowly to stay"], "ωB97M-V": ["reacts too slowly to stay", "reacts too slowly to stay", "reacts too slowly to stay"]}}, "log10_of_the_precursor's_uptake_on_TiN(100)_over_that_on_SiO₂": {"without the inhibitor": {"r²SCAN+rVV10": [7.6, "6.8 to 8.0", "3.2 to 9.5"], "rev-vdW-DF2": ["5.3 to 7.1", "2.6 to 7.3", "0.3 to 8.0"], "optB88-vdW": [4.2, "1.8 to 5.7", "-0.4 to 6.8"], "spread": [3.4, 5.0, 3.6]}}, "at_250_C": {"the inhibitor": "By r²SCAN+rVV10, on TiN(100) the inhibitor stays unless it decomposes, and on SiO₂ it reacts too slowly to stay. On TiN(100) one more molecule would still lower the free energy, by about 0.1 eV, so a real layer may be denser, and may block better. On TiN(100) each of its molecules keeps a reactive group on its Si, whose further reactions are left out. On TiN(100) no rate is given for the layer's loss by heat.", "without the inhibitor": "By r²SCAN+rVV10, on TiN(100) the precursor is taken up by reacting (Ru(tmm)(CO)₃ → Ru(tmm)(CO)₂* + CO*), at about 10^3 s⁻¹, or at about 10^4 s⁻¹ if the product of another path (Ru(tmm)(CO)₃ → RuC₇H₆O₃*, with new covalent bonds), which can fall back, is used up at once. On SiO₂ the precursor is taken up by reacting (O–H* + Ru(tmm)(CO)₃ → O–Ru(CO)₃(tmm·H)*), at about 10^-4 s⁻¹. Its calculated uptake is at least tenfold faster on TiN(100) by all 3 methods."}}, "run_times": {"about": "Measured hours of all the calculations that this pair draws on, most of which other records share. A card is a GPU.", "programs": ["dft", "dft", "PET-MAD-S 1.6.0", "dft-python", "simple-dftd3 1.7"], "r²SCAN+rVV10": {"core_hours": 1544.19}, "rev-vdW-DF2": {"core_hours": 134.08}, "optB88-vdW": {"core_hours": 144.58}, "HSE06-D3(BJ)": {"core_hours": 1.57, "card_hours": 0.1}, "ωB97M-V": {"core_hours": 5.82, "card_hours": 0.23}, "searches, and other runs": {"core_hours": 475.38, "card_hours": 0.23}}}